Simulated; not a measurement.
{"formula": "Pt4B3", "space_group": "C2/c", "property": "surface energy and work function", "of": {"face": "(1 1 0)", "termination": "B, with Pt at 0.28 Å and PtB at 0.49 Å beneath it as cut"}, "method": {"name": "r²SCAN on a slab", "program": "dft", "known_error": "In our r²SCAN tests, work functions were 0.2 eV too low on average and up to 0.7 (37 faces of 16 crystals), and five elements' mean surface energies within 21% of measurement; compounds' are untested."}, "notes": ["The surface stress is rough: in our test on one face of a metal, it went from 0.8 to 1.9 N/m with the mesh and the thickness.", "The cut breaks 16.1 Pt–B (2.10 to 2.24 Å) and 10.7 Pt–Pt (2.78 to 2.83 Å) bonds per nm², for the two new faces together.", "The slab is bare and stoichiometric. A learned potential (PET-OMat) chose its cut and starting positions, from which r²SCAN relaxed it. A reconstruction may have been missed, and no other thickness was tried.", "The values leave out spin–orbit coupling."], "structure": {"cell": {"a": 9.61, "b": 5.443, "c": 6.741, "beta": 90.7}, "sites": [["Pt", "8f", 0.0223, 0.2488, 0.0342], ["Pt", "8f", 0.221, 0.3937, 0.711], ["B", "4e", 0, 0.5571, 0.25], ["B", "8f", 0.1622, 0.048, 0.5517]], "relaxed_in": "r²SCAN", "starting_structure": "a calculated one from the Open Quantum Materials Database", "slab": {"atoms": 42, "thickness_A": 14.2, "surface_cell": {"a": 5.52, "b": 6.74, "gamma": 90.6}}}, "values": {"surface_energy_J_per_m2": 1.57, "work_function_eV": 5.33, "tensile_surface_stress_averaged_over_directions_N_per_m": 2.3, "outer_atoms_move_out_from_slab_middle_A": {"B": -0.41}}, "ground_state": {"method": "r²SCAN", "program": "dft", "energy_above_hull_meV_per_atom": 63, "magnetic_order": "none"}, "notes_on_the_results": {"notes": ["Another cut of this face gives 1.47 J/m²."]}, "run_times": {"this_property": ["The learned potential PET-OMat, first guess at the structure, which DFT may not use (14 atoms): 12 s on 4 vCPUs (AMD EPYC).", "The learned potential PET-OMat, screening and relaxations of candidate slabs, 4 runs (at most 112 atoms): from 61 s (1 face) to 11 min (12 faces) on 16 vCPUs, summing to 16 min.", "r²SCAN relaxation in a fixed cell (42 atoms, 42 k-points, cell with vacuum, 8 steps): 8 s on one H100 GPU.", "r²SCAN relaxation in a fixed cell, 4 runs (cell with vacuum): from 56 s (56 atoms, 28 k-points, 7 steps) to 1.8 min (42 atoms, 42 k-points, 7 steps) on 16 vCPUs, summing to 5.5 min.", "r²SCAN single point, 8 runs: from 26 s (14 atoms, 10×10×10 k-mesh) to 2.5 min (42 atoms, 90 k-points, cell with vacuum) on 16 vCPUs, summing to 11 min.", "r²SCAN single point (14 atoms, 1,260 k-points): 4.4 min on 4 vCPUs (Intel Xeon Platinum 8124M).", "Together these used 9.0 vCPU-hours and 8 s of an H100.", "These runs were for 5 cuts of its faces together."]}}